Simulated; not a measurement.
{"formula": "Ti3AuO", "space_group": "Pm-3m", "property": "magnetic ground state among collinear orders", "method": {"name": "r²SCAN", "program": "dft", "known_error": "On metals with no moment on V to Ni or in an f shell in our tests, it told rightly whether a magnet has a net moment or is an antiferromagnet in 4 of 7, gave moments to 7 of 18 that have no magnetic order, and made weak magnets' moments several times too large. Its competing phases and elements may have used any of our builds. Put on one zero, their energies agreed within 0.13 meV per atom in nine of ten, but about one magnetic run in fifty ended in another state."}, "notes": ["The moments are spins alone, and a site's is that within a sphere whose radius is about 0.4 of its atom's shortest bond.", "The values with spin–orbit coupling rest on a further run, with no atom moved and the spins started along c. All the others leave it out.", "The polarisation is averaged over about 0.1 eV.", "r²SCAN can give a metal moments that are too large, or that the real one lacks, and can choose the wrong order."], "caution": "Some of these results are doubtful; see the notes after them.", "values": {"magnetic_order": "ferromagnetic", "kind_of_order_is_decided_in_this_method": true, "net_moment_μB_per_formula_unit": 1.89, "magnetisation_T": 0.32, "site_moments_μB": {"Ti": 0.4, "Au": 0.04}, "spin_polarisation_at_fermi_level_percent": 56, "with_spin_orbit": {"sizes_of_spin_moments_μB": {"Ti": 0.4}, "net_spin_moment_μB_per_formula_unit": 1.9}, "without_it_on_the_same_k_points": {"sizes_of_spin_moments_μB": {"Ti": 0.4}, "net_spin_moment_μB_per_formula_unit": 1.9}, "list_of_orders": [{"order": "parallel spins", "energy_meV_per_magnetic_atom": 0}, {"order": "spins opposed in 1/3 of the Ti–Ti pairs at 2.91 Å and none of the bridged Ti–Ti pairs at 4.12 Å", "energy_meV_per_magnetic_atom": 15.4}, {"order": "spins opposed in 1/4 of the Ti–Ti pairs at 2.91 Å and half of the bridged Ti–Ti pairs at 4.12 Å", "energy_meV_per_magnetic_atom": 24}, {"order": "spins opposed in all of the bridged Ti–Ti pairs at 4.12 Å (0.5 μB on only 1/3 of the Ti)", "energy_meV_per_magnetic_atom": 40}]}, "structure": {"cell": {"a": 4.115}, "sites": [["Ti", "3c", 0, 0.5, 0.5], ["Au", "1a", 0, 0, 0], ["O", "1b", 0.5, 0.5, 0.5]], "relaxed_in": "r²SCAN", "starting_structure": "a calculated one, made by putting other elements into a structure from the Materials Project or the Crystallography Open Database and relaxing it with the learned potential PET-OMat"}, "ground_state": {"method": "r²SCAN", "program": "dft", "energy_above_hull_meV_per_atom": 0}, "notes_on_the_results": {"notes": ["By their coarse meshes of k-points, the list's energies can be several meV off.", "The pairs that O bridges at over 140° are Ti–O–Ti at 4.12 Å (180°).", "This is the lowest state found from seven collinear starts. The list's distances and energies, per Ti, are from rougher runs with fewer k-points, on the structure relaxed from parallel spins. With the two compared states relaxed and with the full k-points, the best other state lies 13.8 meV per Ti higher. The list leaves out further states, from +42 up."]}}